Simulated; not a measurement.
{"formula": "BaCuPdF6", "space_group": "C2", "property": "effective masses", "method": {"name": "r²SCAN without spin–orbit coupling or phonons, as the bare bands' conductivity masses, averaged over each edge's carriers at 300 K", "program": "The DFT code and BoltzTraP2 26.3.1"}, "notes": ["A carrier's mass is the harmonic mean over directions.", "The distance to the next band is the least at one k-point, among the states within 0.1 eV of the edge.", "A density-of-states mass is that of one band with both spins which would hold as many carriers.", "The moments are held in their order, which a real crystal may have lost at 300 K. Another order, even of nearly the same energy, can halve or double a heavy mass.", "Values are capped at 50 mₑ. A heavier mass is only rough, and the interpolation's noise can make it far too light.", "Coordinates of k are in the reciprocal axes of the conventional cell.", "The remaining notes are on the crystal's structure and ground state.", "r²SCAN can choose the wrong magnetic order, or give one to a crystal that really has none."], "caution": "Some of these results are doubtful; see the notes after them.", "structure": {"cell": {"a": 5.719, "b": 9.299, "c": 5.575, "beta": 92.77}, "sites": [["Ba", "2a", 0, 0, 0], ["Cu", "2b", 0, 0.3218, 0.5], ["Pd", "2b", 0, 0.6607, 0.5], ["F", "4c", 0.1359, 0.4721, 0.6994], ["F", "4c", 0.1705, 0.1777, 0.6841], ["F", "4c", 0.1854, 0.8055, 0.739]], "relaxed_in": "r²SCAN", "starting_structure": "a calculated one from the Alexandria database"}, "values": {"electron_mass_mₑ": 30, "electron_masses_by_direction_mₑ": {"at 2° from [101]": 13, "at 3° from [10−1]": "over 50", "along b": "over 50"}, "electron_density_of_states_mass_mₑ": 13, "effective_density_of_conduction_states_at_300_K_per_cm3": 1.2e+21, "conduction_bottom_at": "near k = (0, 0.74, 0.5)", "distance_to_the_next_conduction_band_of_its_spin_eV": 2.5, "distance_to_the_conduction_bottom_of_the_other_spin_eV": 0.5, "hole_mass_mₑ": "over 50", "hole_masses_by_direction_mₑ": {"at 15° from a": 46, "along b": "over 50", "at 15° from the normal to the ab plane": "over 50"}, "hole_density_of_states_mass_mₑ": 25, "effective_density_of_valence_states_at_300_K_per_cm3": 3.1e+21, "valence_top_at": "zone-boundary point k = (0, 1, 0.5)", "distance_to_the_next_valence_band_of_its_spin_eV": 0.34, "distance_to_the_valence_top_of_the_other_spin_eV": 0.55}, "ground_state": {"method": "r²SCAN", "program": "dft", "energy_above_hull_meV_per_atom": 55, "magnetic_order": "ferrimagnetic", "kind_of_order_is_decided_in_this_method": false}, "notes_on_the_results": {"notes": ["Electrons, whose edge lies at a point near k = (0, 0.74, 0.5): 13.2 mₑ at 2° from [101], 71 at 3° from [10−1] and 85 along b, with a harmonic mean of 29.5. Their density-of-states mass, that of one band with both spins which would hold as many carriers as all their valleys do, is 13.0 mₑ. At the edge's own wavevector, the next band of its spin lies 4.67 eV higher. Among the states within 0.1 eV of the edge, that vertical distance falls to about 2.50 eV. The other spin's edge lies about 0.50 eV higher.", "The valence band comes within 0.02 eV of its top at a point near k = (0, 0.74, 0.5) too.", "Holes, whose edge lies at the zone-boundary point k = (0, 1, 0.5): 46.4 mₑ at 15° from a, 170 along b and 260 at 15° from the normal to the ab plane, with a harmonic mean of 96. Their band comes within 0.02 eV of that edge at a point near k = (0, 0.74, 0.5), where the gap counts as direct. Their density-of-states mass, that of one band with both spins which would hold as many carriers as all their valleys do, is 24.7 mₑ. At the edge's own wavevector, the next band of its spin lies 0.49 eV lower. Among the states within 0.1 eV of the edge, that vertical distance falls to about 0.34 eV. The other spin's edge lies about 0.55 eV lower.", "HSE06 puts the conduction bottom near k = (0.57, 0, −0.24), so the electrons' masses may differ from these.", "HSE06 puts the valence top near k = (0.57, 0, 0.1), so the holes' masses may differ from these.", "The gap of these bands, 1.44 eV, is well under HSE06's, 4.10, but HSE06 can overstate the gaps of such compounds, so either may be the nearer.", "The remaining notes are on the crystal's structure and ground state.", "The magnetic order is undecided, since the lowest states are too close to rank with confidence.", "Without a U, the gap in r²SCAN of a compound with moments on an open d shell can be several times too narrow."], "on_the_method": {"known_error": "We have no test on magnets or on bands as narrow as its electrons' and holes', whose masses depend strongly on the functional, and whose real carriers often hop as small polarons."}}, "run_times": {"this_property": ["r²SCAN single point with band energies, 5 runs (9 atoms, 256 k-points, spin-polarised): from 18 s (bands at 1 k-point) to 50 s (bands at 320 k-points) on 16 vCPUs (AMD EPYC), summing to 2.7 min.", "BoltzTraP2, band interpolation and Boltzmann transport (9 atoms, 4 bands, 151 irreducible k-points): 5 s on 4 vCPUs (AMD EPYC).", "Together these used 44 vCPU-minutes."]}}